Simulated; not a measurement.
{"material": "amorphous Ge₂₈Sb₂₇Te₂₃Se₂₂", "family": "selector and phase-change alloys", "design": {"base": "Se", "second": "Ge", "second_percent": 28, "third": "Te", "third_percent": 23, "fourth": "Sb", "fourth_percent": 27}, "nominal_atomic_percent": {"Ge": 28.0, "Sb": 27.0, "Se": 22.0, "Te": 23.0}, "method": "One cell of this glass, which learned potentials quenched from the melt and DFT then relaxed. One cell's values scatter about the glass's. The melts were cooled under a load, which was chosen to bring six trial glasses near their measured densities. So fast a quench leaves more disorder than a real glass has, and the composition may really crystallise or unmix. VASP then calculated the cells in r²SCAN+rVV10 at one k-point, without spin. A cell counts as relaxed if no force is over 0.15 eV/Å. A learned potential proposes how the ions follow a strain or a field, and directions in which it slides are pinned. That can leave one cell's modulus a fifth too high. The moduli are Voigt's averages, an upper bound. Neighbours are counted within 0.4 Å of the sum of their covalent radii but not across four-membered rings, and their means are over the atoms. The mean bond length averages each kind of bond's median. The formation energy is from the elements' crystals and molecules, whose runs had their own cutoff and k-meshes, with no correction. The electrons' responses are plain r²SCAN's. The spectrum is of independent electrons on a finer mesh, with the empty bands raised by HSE06's shift. Tauc's line is fitted where α is 100,000 to 400,000 per cm. The index is at 1550 nm, from that spectrum alone. The index leaves out the defects' absorption, below the Tauc gap or under 0.25 eV in r²SCAN. A nearly gapless cell's index can be a fifth from the others'.", "check_against_measurements": {"summary": "Against measurements on chalcogenide films and glasses, this method's mean error, and its root-mean-square error in a change, were: density 3% low and 4% (32 cases, and 1 with no value); Young's modulus 14% low and 20% (32 cases); index 7% high and 11% (18 cases); dielectric constant κ 4% high and 24% (8 cases, and 2 with no value); Tauc gap 22% low and 29% (27 cases). Over amorphous materials of all sorts, they were 1% high and 2% for 50 bond lengths, and 1% high and 13% for 53 coordination numbers. Between like materials the Tauc gap did no better than predicting no change. There were too few cases to judge dielectric constant κ. No formation energy or thermal conductivity was compared.", "properties": {"density": {"bar": "met", "least_change_taken_as_resolved": "10%"}, "Young's modulus": {"bar": "missed, with an error in a change of 20%, against a bar of 13% and 44% for predicting no change", "least_change_taken_as_resolved": "22%"}, "refractive index": {"bar": "missed, with an error in a change of 11%, against a bar of 3.5% and 22% for predicting no change", "least_change_taken_as_resolved": "13%"}, "mean bond length": {"bar": "missed, with an error in a change of 2.7% among films, against a bar of 2% and 22% for predicting no change", "least_change_taken_as_resolved": "4%"}, "mean coordination number": {"bar": "missed, with an error in a change of 13% (15% among films), against a bar of 10% and 69% for predicting no change", "least_change_taken_as_resolved": "17%"}}, "failed": {"Tauc gap, between like materials": "an error in a change of 29%, against a bar of 9% and 24% for predicting no change"}}, "atoms_in_the_cell": {"Ge": 29, "Sb": 28, "Se": 23, "Te": 24}, "density_g_per_cm3": 5.503, "youngs_modulus_gpa": 29.859, "mean_coordination": 2.962, "mean_bond_length_angstrom": 2.703, "formation_energy_ev_per_atom": -0.007, "refractive_index": 5.049, "bulk_modulus_gpa": 21.923, "shear_modulus_gpa": 11.728, "hse06_gap_between_levels_at_gamma_ev": 0.512, "failures": ["It gave no response to a field. The electrons didn't reach self-consistency."], "structure_from_the_learned_potential": {"cubic_cell_side_angstrom": 14.545, "positions_angstrom": {"Ge": [[10.074, 4.903, 2.14], [4.874, 2.913, 0.79], [1.981, 8.663, 8.25], [10.407, 2.52, 12.927], [1.113, 9.527, 3.145], [7.468, 9.367, 6.236], [7.996, 4.16, 3.427], [5.044, 10.263, 0.95], [10.976, 2.98, 0.775], [13.531, 5.933, 5.593], [8.494, 11.021, 3.819], [12.205, 14.201, 14.016], [8.411, 10.079, 14.291], [9.449, 10.223, 10.269], [11.866, 5.091, 3.855], [11.889, 11.034, 12.269], [12.613, 7.414, 11.741], [1.477, 11.751, 10.424], [10.632, 1.009, 2.29], [0.256, 6.442, 1.548], [13.456, 2.845, 0.644], [13.433, 10.441, 0.902], [1.536, 6.429, 5.329], [3.132, 8.74, 0.04], [7.077, 13.541, 6.907], [12.353, 14.528, 3.937], [9.133, 12.511, 5.795], [10.191, 4.051, 10.986], [7.899, 1.291, 10.18]], "Sb": [[11.195, 9.392, 5.181], [9.361, 5.689, 7.119], [14.23, 4.041, 2.889], [4.779, 2.093, 4.16], [0.83, 2.666, 13.243], [9.87, 6.997, 0.505], [12.828, 8.013, 7.163], [0.725, 13.951, 7.165], [9.73, 13.758, 0.515], [2.416, 0.563, 11.232], [3.643, 9.48, 11.975], [1.886, 0.207, 3.037], [13.304, 11.987, 6.468], [6.888, 4.901, 5.88], [2.817, 4.654, 7.972], [8.303, 6.004, 11.159], [5.482, 2.32, 9.622], [3.221, 7.076, 10.562], [2.804, 4.603, 14.247], [8.036, 5.155, 13.89], [5.809, 6.905, 14.367], [6.032, 0.57, 1.846], [5.099, 10.485, 9.376], [13.207, 3.635, 7.062], [5.402, 6.562, 8.465], [4.011, 11.647, 2.958], [0.556, 4.596, 11.119], [5.631, 12.916, 10.937]], "Se": [[9.602, 11.654, 12.454], [0.8, 9.684, 11.196], [12.169, 9.161, 13.674], [1.465, 10.476, 0.77], [13.744, 0.465, 1.166], [3.575, 13.625, 1.29], [9.675, 10.467, 7.113], [7.567, 8.038, 8.382], [2.856, 12.654, 12.183], [0.393, 9.363, 6.392], [2.788, 11.485, 8.412], [9.669, 2.525, 9.178], [11.917, 10.591, 9.976], [10.187, 7.808, 10.916], [2.76, 2.631, 2.281], [12.205, 1.131, 12.147], [2.471, 4.121, 5.504], [5.876, 4.639, 2.337], [3.435, 0.053, 5.122], [13.589, 12.459, 13.152], [0.765, 6.271, 8.137], [5.904, 11.333, 6.917], [13.454, 8.331, 2.498]], "Te": [[10.245, 11.295, 1.791], [6.55, 8.685, 12.268], [14.265, 13.592, 9.786], [3.973, 7.925, 6.429], [4.216, 14.433, 8.844], [6.777, 8.606, 2.021], [12.44, 4.927, 9.931], [13.96, 12.234, 3.733], [8.194, 13.324, 9.428], [14.212, 1.634, 5.014], [6.518, 12.048, 14.216], [10.716, 3.428, 5.658], [2.581, 7.118, 2.733], [0.925, 6.922, 13.493], [4.794, 1.377, 12.474], [9.38, 7.258, 4.764], [4.474, 4.984, 11.974], [11.158, 14.108, 6.387], [1.273, 2.582, 9.096], [6.64, 2.216, 6.741], [6.459, 12.797, 3.796], [8.347, 1.509, 3.531], [12.014, 5.679, 13.755], [8.152, 1.215, 12.784]]}}, "structure_relaxed_by_dft": {"cubic_cell_side_angstrom": 14.638, "positions_angstrom": {"Ge": [[10.218, 4.751, 2.116], [4.931, 2.859, 0.589], [2.139, 8.843, 8.072], [10.631, 2.574, 12.996], [0.968, 9.642, 3.215], [7.499, 9.498, 6.138], [8.2, 4.167, 3.569], [5.064, 10.199, 1.154], [11.223, 2.884, 0.807], [13.445, 5.911, 5.766], [8.49, 11.211, 3.879], [12.389, 14.247, 14.012], [8.481, 10.07, 14.404], [9.106, 9.924, 10.547], [11.992, 4.952, 3.885], [11.731, 11.038, 12.302], [12.946, 7.561, 11.996], [1.41, 11.915, 10.296], [10.861, 0.897, 2.324], [0.21, 6.451, 1.47], [13.712, 2.736, 0.721], [13.427, 10.451, 0.927], [1.308, 6.482, 5.423], [3.029, 8.839, 0.219], [7.18, 13.649, 7.008], [12.558, 0.043, 4.055], [9.225, 12.646, 5.85], [10.315, 4.007, 10.944], [8.051, 1.283, 10.284]], "Sb": [[11.332, 9.435, 5.225], [9.395, 5.98, 7.132], [14.372, 3.971, 3.013], [4.886, 2.262, 4.073], [1.104, 2.741, 13.529], [9.959, 6.76, 0.373], [12.901, 8.117, 7.281], [0.734, 13.906, 6.985], [9.923, 13.802, 0.514], [2.433, 0.639, 11.259], [3.986, 9.877, 12.332], [2.023, 0.161, 3.074], [13.398, 11.929, 6.371], [6.759, 5.163, 6.17], [2.968, 4.642, 7.881], [8.229, 5.777, 11.163], [5.639, 2.385, 9.672], [2.337, 8.025, 10.946], [3.043, 4.744, 14.44], [7.958, 4.955, 13.941], [5.83, 6.753, 0.074], [6.304, 0.583, 1.959], [5.174, 10.556, 9.586], [13.097, 3.658, 7.384], [5.576, 6.726, 8.433], [4.097, 11.735, 3.13], [0.839, 4.66, 11.327], [5.721, 13.028, 10.991]], "Se": [[9.495, 11.751, 12.664], [0.305, 9.877, 10.635], [12.109, 9.182, 13.767], [1.36, 10.629, 0.817], [14.04, 0.299, 1.016], [3.722, 13.617, 1.359], [9.717, 10.522, 7.092], [7.834, 8.127, 8.321], [2.592, 12.74, 12.208], [0.366, 9.388, 6.21], [2.976, 11.631, 8.464], [9.897, 2.335, 9.244], [11.539, 10.512, 10.036], [9.952, 7.707, 11.389], [2.888, 2.553, 2.207], [12.411, 1.154, 12.199], [2.302, 4.178, 5.447], [6.069, 4.514, 2.379], [3.591, 0.176, 5.142], [13.557, 12.415, 13.022], [0.998, 6.382, 8.069], [6.041, 11.438, 6.975], [13.456, 8.368, 2.56]], "Te": [[10.223, 11.297, 1.827], [6.384, 8.392, 12.444], [14.303, 13.751, 9.587], [4.198, 8.059, 6.367], [4.303, 14.596, 8.95], [6.829, 8.477, 2.143], [12.41, 5.152, 9.847], [13.948, 12.378, 3.622], [8.245, 13.378, 9.563], [14.454, 1.643, 5.13], [6.553, 11.952, 14.445], [10.724, 3.468, 5.772], [2.509, 7.363, 2.707], [0.76, 7.207, 13.279], [4.823, 1.442, 12.548], [9.538, 7.32, 4.642], [3.725, 5.217, 11.706], [11.34, 14.144, 6.442], [1.362, 2.691, 9.106], [6.738, 2.409, 6.824], [6.488, 13.035, 3.889], [8.618, 1.43, 3.649], [12.236, 5.623, 13.811], [8.345, 1.209, 12.876]]}}, "run_times": ["melt and quench on a learned NEP in LAMMPS, and an anneal on PET-MAD-S 1.6, 6 runs (96 to 104 atoms): 883 to 1,253 s each on 4 vCPUs (AMD EPYC).", "r²SCAN+rVV10 relaxation in VASP, 6 runs (96 to 104 atoms): 714 to 1,146 s each on 16 vCPUs (AMD EPYC, Intel Xeon).", "r²SCAN response to a field in VASP, 2 runs (96 atoms): 1,157 to 2,702 s each on 16 vCPUs (AMD EPYC, Intel Xeon).", "r²SCAN+rVV10 elastic constants in VASP, 6 runs (96 to 104 atoms): 642 to 1,084 s each on 16 vCPUs (AMD EPYC, Intel Xeon).", "HSE06 levels in VASP, 4 runs (96 to 104 atoms): 131 to 238 s each on 16 vCPUs (AMD EPYC, Intel Xeon).", "r²SCAN optical spectrum in VASP, 4 runs (96 to 104 atoms): 380 to 843 s each on 16 vCPUs (AMD EPYC, Intel Xeon).", "r²SCAN response to a field in VASP, with no result, 2 runs: 67 to 7,912 s each on 16 vCPUs (AMD EPYC, Intel Xeon).", "r²SCAN+rVV10 force constants in VASP (96 atoms): 401 s on 16 vCPUs (AMD EPYC)."]}